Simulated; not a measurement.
{"formula": "BaPt6Si4", "space_group": "P1", "property": "orbital make-up of the electronic states", "method": {"name": "r²SCAN, with Löwdin's projections of the states", "program": "our DFT code", "known_error": "In our tests on 61 crystals, our DFT code and VASP agreed within 0.05 eV on a centre and 1 point on a share nine times in ten, but another choice of orbitals often changes a share by 10 to 60% of itself, and typically moves a centre by 0.1 eV, or by 0.3 for an early metal's d and 0.7 for a metal's p."}, "notes": ["Our DFT code projects the states on free atoms' orbitals, made orthogonal by Löwdin's method, and our own script averages over energy, so counts and shares are approximate.", "A shell's centre is the mean energy of the middle 80% of its filled states, over all its element's atoms, and its marks are the means around their 10% and 90% points. Its count includes its share of the bonds, so a formally empty shell has one too.", "Energies are from the Fermi level, and states are counted down to −12 eV, or −17 for Ba 5p and Si 3p. A shell may have gaps between its marks, so its centre is a mean and needn't be a level. Weight in a distant band can pull a mark far out, and the centre too.", "Densities of states are of both spins, and are converged to about 5%, except beside narrow peaks and in dips. Those at the Fermi level are averaged over about 0.1 eV, so beside a steep edge they take in its tail.", "The rest of the states lies in shells that aren't named, such as most elements' outer s, or in no orbital, as between the atoms. Most metals' empty p shells aren't projected on, so their neighbours' counts and shares take in part of that weight.", "The empty d shell of Ba is projected on for the shares, and not for the counts.", "The d shell of Ba is wide enough to take in part of the neighbours' states, so its weight at the Fermi level can be too high.", "These states are calculated without spin–orbit coupling, which would split Ba 5p and Pt 5d."], "values": {"filled_shells": {"Ba 5p": {"electrons_per_atom": 6.0, "centre_eV": -13.18, "lower_mark_eV": -13.3, "upper_mark_eV": -11.7}, "Pt 5d": {"electrons_per_atom": 9.0, "centre_eV": -3.82, "lower_mark_eV": -6.2, "upper_mark_eV": -1.9}, "Si 3p": {"electrons_per_atom": 2.8, "centre_eV": -4.21, "lower_mark_eV": -7.2, "upper_mark_eV": -0.8}}, "states_at_the_fermi_level_per_eV_per_atom": 0.33, "mean_states_per_eV_per_atom_in_ranges_from_the_fermi_level": {"−1.5 to 0 eV": 0.4, "−0.3 to 0 eV": 0.31, "0 to 0.3 eV": 0.32, "0 to 1.5 eV": 0.31}, "shares_at_the_fermi_level_percent": {"Pt 5d": 37, "Si 3p": 34, "Ba 5d": 7, "the rest": 21}, "states_at_the_fermi_level_per_eV_per_atom_of_its_element": {"Ba 5d": 0.27, "Pt 5d": 0.23, "Si 3p": 0.31}}, "structure": {"cell": {"a": 6.444, "b": 6.436, "c": 6.439, "alpha": 60.41, "beta": 64.82, "gamma": 66.99}, "sites": [["Ba", "1a", 0, 0, 0], ["Pt", "1a", 0.0397, 0.0123, 0.466], ["Pt", "1a", 0.1567, 0.4276, 0.3897], ["Pt", "1a", 0.439, 0.4171, 0.894], ["Pt", "1a", 0.4682, 0.6873, 0.3267], ["Pt", "1a", 0.5528, 0.0988, 0.5929], ["Pt", "1a", 0.916, 0.5007, 0.0746], ["Si", "1a", 0.118, 0.5849, 0.6631], ["Si", "1a", 0.429, 0.0782, 0.3033], ["Si", "1a", 0.5948, 0.6967, 0.9044], ["Si", "1a", 0.7598, 0.3894, 0.5364]], "relaxed_in": "r²SCAN", "starting_structure": "a calculated one from the Alexandria database"}, "ground_state": {"method": "r²SCAN", "program": "our DFT code", "energy_above_hull_meV_per_atom": 100, "magnetic_order": "none"}, "notes_on_the_results": {"notes": ["Within 1.5 eV of the Fermi level the density of states, per eV and atom and averaged over about 0.1 eV, is highest (0.60) at the lower end of that range. Within 1.5 eV of the Fermi level it is lowest (0.25) at +0.70 eV."]}, "run_times": {"this_property": ["Our DFT code, r²SCAN single point with density of states, 2 runs (11 atoms, 294 k-points, 12×12×12 k-mesh for the density of states): 91 s to 4.6 min each on 16 vCPUs.", "Of these, the runs added for the analysis of the shells (methods run: r²SCAN) used 74 vCPU-minutes.", "Of these, the runs added for the analysis of the Fermi level (methods run: r²SCAN) used 24 vCPU-minutes.", "A calculation may also rest on runs that weren't added for it."]}}